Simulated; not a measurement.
{"formula": "Ag2InF5", "space_group": "Cmcm", "property": "large polarons", "method": {"name": "r²SCAN, by Fröhlich's model and Feynman's solution of it, from the band masses, the Born charges and the vibrations at Γ", "program": "dft", "known_error": "In our tests on six simple semiconductors and halides, the electrons' coupling lay within 20% of the value that follows from measurements in five (listed by Devreese, arXiv:cond-mat/0004497) and was half of it in CuCl (whose measured phonon we took from memory), and holes, edges of d or f bands and compounds of Pb, Bi or Po weren't tested."}, "notes": ["The remaining notes are on the crystal's structure and ground state.", "r²SCAN puts Cu's and Ag's filled d levels too high, so such a compound's gap is typically 1 to 2 eV too narrow, and can close."], "caution": "Some of these results are doubtful; see the notes after them.", "values": {"electron_frohlich_coupling": null, "electron_polaron_binding_meV": null, "electron_polaron_mass_m_e": null, "hole_frohlich_coupling": null, "hole_polaron_binding_meV": null, "hole_polaron_mass_m_e": null, "mean_longitudinal_polar_phonon_meV": null}, "structure": {"cell": {"a": 4.228, "b": 12.565, "c": 10.418}, "sites": [["Ag", "8f", 0, 0.1264, 0.1054], ["In", "4c", 0, 0.827, 0.25], ["F", "4c", 0, 0.3081, 0.25], ["F", "8f", 0, 0.058, 0.6122], ["F", "8f", 0, 0.2901, 0.6091]], "relaxed_in": "r²SCAN", "starting_structure": "a calculated one from the Alexandria database"}, "ground_state": {"method": "r²SCAN", "program": "dft", "energy_above_hull_meV_per_atom": 59, "magnetic_order": "none"}, "notes_on_the_results": {"notes": ["A vibration at Γ is imaginary, at 21i cm⁻¹, so the crystal would distort. That vibration's kinetic energy is 69% Ag and 31% F. The model can't be solved with that vibration. ε∞, which doesn't depend on the vibrations, is 2.52.", "The remaining notes are on the crystal's structure and ground state.", "The crystal lies 59 meV per atom above another structure of this formula, one from Alexandria in space group Pnma."]}, "run_times": {"this_property": ["r²SCAN DFPT Γ-point phonons, permittivity and Born charges with their ground state (16 atoms, 81 k-points, further k-points of its own for the field's response): 48 s on 16 vCPUs (AMD EPYC).", "r²SCAN single point with band energies, 2 runs (16 atoms, 48 k-points): 9 s (bands at 56 k-points) and 10 s (bands at 91 k-points) on 16 vCPUs (Intel Xeon).", "r²SCAN single point with band energies, 2 runs (16 atoms, 48 k-points): 7 s (bands at 11 k-points) and 7 s (bands at 8 k-points) on 4 vCPUs (AMD EPYC).", "Together these used 19 vCPU-minutes."]}}